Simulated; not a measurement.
{"formula": "Ag5RhBr12", "space_group": "C2/m", "property": "relaxed structure and formation energy", "method": {"name": "r²SCAN+rVV10", "program": "dft", "known_error": "On layered crystals in our tests, it missed measured formation enthalpies by 0.08 eV per atom and volumes by 1.9% on average. Its competing phases and elements may have used any of our builds. Put on one zero, their energies agreed within 0.13 meV per atom in nine of ten, but about one magnetic run in fifty ended in another state."}, "notes": ["A learned potential took the relaxation's first steps, and DFT finished it. No distortion of lower symmetry was looked for, except any that an order of spins or orbitals brings, so the crystal may be unstable against one.", "The hull is built from a list of measured and predicted phases of these elements, in the same method. Most of those were relaxed by a learned potential and then loosely by DFT, which in a few left the potential's cell as it was.", "In our tests the cohesive energies of 22 transition metals missed by 0.4 eV per atom on average, and a compound carries its elements' errors in proportion.", "The states at the Fermi level are averaged over about 0.1 eV.", "A label such as Ag1 counts that element's sites, in the structure's order.", "The formation energy is relative to fcc Ag, fcc Rh and solid Br₂.", "Our list of phases has no other structure of this formula, so none was compared.", "Without a U, r²SCAN+rVV10 can turn an insulating oxide or halide with moments into a metal.", "r²SCAN+rVV10 can give a metal moments that are too large, or that the real one lacks, and can choose the wrong order."], "caution": "Some of these results are doubtful; see the notes after them.", "structure": {"cell": {"a": 6.675, "b": 11.935, "c": 12.072, "beta": 99.8}, "sites": [["Ag", "2a", 0, 0, 0], ["Ag", "4g", 0, 0.3306, 0], ["Ag", "4h", 0, 0.1647, 0.5], ["Rh", "2d", 0, 0.5, 0.5], ["Br", "4i", 0.1633, 0, 0.3735], ["Br", "4i", 0.2706, 0, 0.8708], ["Br", "8j", 0.1191, 0.3527, 0.3807], ["Br", "8j", 0.2284, 0.1684, 0.132]], "relaxed_in": "r²SCAN+rVV10", "before_relaxation": {"source": "a calculated one from the Alexandria database", "space_group": "C2/m", "cell": {"a": 6.779, "b": 12.294, "c": 12.759, "beta": 96.46}, "sites": [["Ag", "2a", 0, 0, 0], ["Ag", "4g", 0, 0.3318, 0], ["Ag", "4h", 0, 0.1646, 0.5], ["Rh", "2d", 0, 0.5, 0.5], ["Br", "4i", 0.18, 0, 0.3807], ["Br", "4i", 0.2782, 0, 0.8771], ["Br", "8j", 0.1313, 0.3549, 0.3888], ["Br", "8j", 0.2201, 0.1665, 0.1231]]}}, "values": {"formation_energy_eV_per_atom": -0.348, "energy_above_hull_meV_per_atom": 35, "cohesive_energy_eV_per_atom": 2.54, "band_gap_eV": 0.0, "states_at_fermi_level_per_eV_per_atom": 0.71, "unenhanced_sommerfeld_coefficient_mJ_per_K2_per_mol_of_atoms": 1.68, "density_g_per_cm3": 5.61, "volume_Å3_per_atom": 26.33, "magnetic_order": "ferromagnetic", "kind_of_order_is_decided_in_this_method": false, "net_moment_μB_per_formula_unit": 3.88, "dimensions_of_bonding": 2, "is_polar": false, "nearest_neighbours_Å": {"Rh–Br": 2.49, "Ag–Br": 2.58}, "neighbours": {"Ag1 and Ag2": "6 Br at 2.58 to 2.84 Å [AgBr₆ octahedron, uneven bonds]", "Ag3": "6 Br (2 at 2.71, 2 at 2.82 and 2 at 2.85 Å) [AgBr₆ octahedron, angles 76 to 96°]", "Rh": "6 Br at 2.49 Å [RhBr₆ octahedron]", "Br1 and Br3": "1 Rh at 2.49 Å and 2 Ag at 2.71 to 2.85 Å", "Br2 and Br4": "3 Ag at 2.58 to 2.84 Å"}, "shortest_distances_of_other_pairs_Å": {"Ag–Ag": 3.85, "Ag–Rh": 3.87}, "lowest_mixture_of_other_formulas": [{"formula": "Ag3Br4", "space_group": "C2/m", "share_of_atoms": 0.648, "formation_energy_eV_per_atom": -0.397, "structure_is_by_analogy": true}, {"formula": "RhBr3", "space_group": "C2/m", "share_of_atoms": 0.222, "formation_energy_eV_per_atom": -0.563, "structure_is_from": "the Materials Project"}, {"formula": "Br2", "share_of_atoms": 0.13}], "energy_above_that_mixture_meV_per_atom": 35}, "notes_on_the_results": {"notes": ["Through their 6 Br, Ag1 and Ag2 each share edges with 6 Ag. Through its 6 Br, Ag3 shares edges with 3 Ag and 3 Rh. Through its 6 Br, Rh shares edges with 6 Ag.", "The strongest bonds, judged by their lengths, form layers, and the shortest contact between those is Br–Br at 3.63 Å.", "The magnetic order is undecided, since the lowest states are too close to rank with confidence."]}, "run_times": {"relaxation_and_ground_state": ["The learned potential PET-MAD, first guess at the structure, which DFT may not use (18 atoms): 16 s on 4 vCPUs (AMD EPYC).", "r²SCAN+rVV10 single point, 18 runs (spin-polarised): from 9 s (18 atoms, 40 k-points, light settings) to 2.0 min (36 atoms, 20 k-points, light settings) on 16 vCPUs (Intel Xeon), summing to 8.2 min.", "r²SCAN+rVV10 single point (18 atoms, 40 k-points, light settings): 13 s on 4 vCPUs (Intel Xeon).", "r²SCAN+rVV10 relaxation, 7 runs (spin-polarised): from 32 s (18 atoms, 90 k-points, 7 steps) to 3.4 min (18 atoms, 240 k-points, 2 steps) on 16 vCPUs, summing to 14 min.", "r²SCAN+rVV10 single point with band energies, 2 runs (18 atoms, 240 k-points, spin-polarised): 79 s (bands at 160 k-points) and 82 s (bands at 69 k-points) on 16 vCPUs (Intel Xeon).", "Together these used 6.7 vCPU-hours."]}}